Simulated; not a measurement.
{"formula": "CaGa2O4", "space_group": "Pna2_1", "property": "large polarons", "method": {"name": "r²SCAN, by Fröhlich's model and Feynman's solution of it, from the band masses, the Born charges and the vibrations at Γ", "program": "dft", "known_error": "In our tests on six simple semiconductors and halides, the electrons' coupling lay within 20% of the value that follows from measurements in five (listed by Devreese, arXiv:cond-mat/0004497) and was half of it in CuCl (whose measured phonon we took from memory), and holes, edges of d or f bands and compounds of Pb, Bi or Po weren't tested."}, "notes": ["Masses are in electron masses, at the polar phonons' energy from each band edge, and α is the Fröhlich coupling. The model leaves out short-range forces, which can trap a carrier whatever its α.", "Here k is in the reciprocal vectors of the cell that is given.", "The remaining notes are on the crystal's structure and ground state.", "The gap in r²SCAN is typically 20 to 30% too narrow, by our tests."], "caution": "Some of these results are doubtful; see the notes after them.", "structure": {"cell": {"a": 10.329, "b": 7.727, "c": 9.133}, "sites": [["Ca", "4a", 0.1144, 0.0027, 0], ["Ca", "4a", 0.1796, 0.4933, 0.0482], ["Ga", "4a", 0.094, 0.6853, 0.6717], ["Ga", "4a", 0.1166, 0.2838, 0.6729], ["Ga", "4a", 0.129, 0.6917, 0.3448], ["Ga", "4a", 0.1517, 0.2399, 0.3458], ["O", "4a", 0.0314, 0.4764, 0.6081], ["O", "4a", 0.0423, 0.2404, 0.8529], ["O", "4a", 0.047, 0.1729, 0.1944], ["O", "4a", 0.0921, 0.1338, 0.5157], ["O", "4a", 0.1798, 0.6578, 0.8443], ["O", "4a", 0.1974, 0.4706, 0.3193], ["O", "4a", 0.2058, 0.7455, 0.5223], ["O", "4a", 0.2037, 0.7946, 0.1789]], "relaxed_in": "r²SCAN", "starting_structure": "a measured one from the Crystallography Open Database"}, "values": {"electron_frohlich_coupling": 2.24, "electron_polaron_binding_meV": 122, "electron_polaron_mass_m_e": 0.58, "hole_frohlich_coupling": null, "hole_polaron_binding_meV": null, "hole_polaron_mass_m_e": null, "mean_longitudinal_polar_phonon_meV": 53}, "ground_state": {"method": "r²SCAN", "program": "dft", "energy_above_hull_meV_per_atom": 0, "magnetic_order": "none"}, "notes_on_the_results": {"notes": ["ε∞ is 3.29 and ε₀ is 11.6, and 1/ε∞ − 1/ε₀, as a mean over directions, is 0.217. The longitudinal polar modes that screen most lie between 21 and 96 meV. One mean stands for them only roughly.", "Electrons, at Γ: the conductivity mass is 0.37, and α uses ⟨√m⟩² = 0.37. Summed over the polar modes, α is 2.24, and with a mean phonon of 53 meV the length √(ħ/2mω) is 13.9 Å. The polaron is bound by 122 meV, and its mass is 0.58.", "Holes, at the zone-boundary point k = (0, 0, 0.5): the conductivity mass is 6.8, and α uses ⟨√m⟩² = 9.0, over 2 bands. Summed over the polar modes, α is 10.90, and with a mean phonon of 53 meV the length √(ħ/2mω) is 2.8 Å. The polaron is bound by 822 meV, and its mass is 3600. With the band's anisotropy, the coupling is taken to add to the polaron's mass as α = 13.73 would in a round band. The bands' mixing, which is left out, would make the polaron heavier. By direction and band, the masses run from about 3.9 to 46 or more, so one mass stands for them only roughly. The polaron's binding and mass are unsure, since so strongly coupled a carrier may well trap itself and hop, which a large polaron's model doesn't describe. None of these numbers for the holes counts as a value, since in r²SCAN another valley at a point near k = (0, 0.06, 0), or a flat stretch of the band, lies within 0.05 eV of their edge, and the model leaves that out."]}, "run_times": {"this_property": ["r²SCAN DFPT Γ-point phonons, permittivity and Born charges with their ground state (56 atoms, 3×3×3 k-mesh, further k-points of its own for the field's response): 15 min on 16 vCPUs (Intel Xeon).", "r²SCAN single point with band energies, 4 runs (56 atoms, 3×3×3 k-mesh): from 27 s (bands at 7 k-points) to 86 s (bands at 56 k-points) on 16 vCPUs (AMD EPYC), summing to 3.9 min.", "Together these used 4.9 vCPU-hours."]}}